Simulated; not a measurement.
{"formula": "Ca2Ni4GaSn3", "space_group": "P-4m2", "property": "orbital make-up of the electronic states", "method": {"name": "r²SCAN, with Löwdin's projections of the states", "program": "our DFT code", "known_error": "In our tests on 61 crystals, our DFT code and VASP agreed within 0.05 eV on a centre and 1 point on a share nine times in ten, but another choice of orbitals often changes a share by 10 to 60% of itself, and typically moves a centre by 0.1 eV, or by 0.3 for an early metal's d and 0.7 for a metal's p."}, "notes": ["Our DFT code projects the states on free atoms' orbitals, made orthogonal by Löwdin's method, and our own script averages over energy, so counts and shares are approximate.", "A shell's centre is the mean energy of the middle 80% of its filled states, over all its element's atoms, and its marks are the means around their 10% and 90% points. Its count includes its share of the bonds, so a formally empty shell has one too.", "Energies are from the Fermi level, and states are counted down to −12 eV, or −17 for Ga 4s, Ga 4p, Sn 5s and Sn 5p. A shell may have gaps between its marks, so its centre is a mean and needn't be a level. Weight in a distant band can pull a mark far out, and the centre too.", "Densities of states are of both spins, and are converged to about 5%, except beside narrow peaks and in dips. Those at the Fermi level are averaged over about 0.1 eV, so beside a steep edge they take in its tail.", "The rest of the states lies in shells that aren't named, such as most elements' outer s, or in no orbital, as between the atoms. Most metals' empty p shells aren't projected on, so their neighbours' counts and shares take in part of that weight.", "The empty d shell of Ca is projected on for the shares, and not for the counts.", "The d shell of Ca is wide enough to take in part of the neighbours' states, so its weight at the Fermi level can be too high.", "These states are calculated without spin–orbit coupling, which would split Sn 5p."], "structure": {"cell": {"a": 4.312, "c": 10.165}, "sites": [["Ca", "2g", 0, 0.5, 0.2491], ["Ni", "1a", 0, 0, 0], ["Ni", "1b", 0.5, 0.5, 0], ["Ni", "2g", 0, 0.5, 0.6239], ["Ga", "1c", 0.5, 0.5, 0.5], ["Sn", "1d", 0, 0, 0.5], ["Sn", "2g", 0, 0.5, 0.8711]], "relaxed_in": "r²SCAN", "starting_structure": "a calculated one from the Alexandria database"}, "values": {"filled_shells": {"Ni 3d": {"electrons_per_atom": 9.0, "centre_eV": -1.76, "lower_mark_eV": -2.9, "upper_mark_eV": -0.9}, "Ga 4s": {"electrons_per_atom": 1.4, "centre_eV": -6.35, "lower_mark_eV": -9.4, "upper_mark_eV": -2.4}, "Ga 4p": {"electrons_per_atom": 2.5, "centre_eV": -3.02, "lower_mark_eV": -7.7, "upper_mark_eV": -0.4}, "Sn 5s": {"electrons_per_atom": 1.5, "centre_eV": -7.76, "lower_mark_eV": -9.4, "upper_mark_eV": -3.5}, "Sn 5p": {"electrons_per_atom": 3.2, "centre_eV": -2.92, "lower_mark_eV": -5.3, "upper_mark_eV": -0.6}}, "states_at_the_fermi_level_per_eV_per_atom": 0.57, "mean_states_per_eV_per_atom_in_ranges_from_the_fermi_level": {"−1.5 to 0 eV": 1.01, "−0.3 to 0 eV": 0.69, "0 to 0.3 eV": 0.55, "0 to 1.5 eV": 0.41}, "shares_at_the_fermi_level_percent": {"Ni 3d": 42, "Sn 5p": 25, "Ca 3d": 14, "Ga 4p": 8, "Sn 5s": 2, "Ga 4s": 1, "the rest": 8}, "states_at_the_fermi_level_per_eV_per_atom_of_its_element": {"Ca 3d": 0.4, "Ni 3d": 0.6, "Ga 4s": 0.046, "Ga 4p": 0.47, "Sn 5s": 0.044, "Sn 5p": 0.47}}, "ground_state": {"method": "r²SCAN", "program": "our DFT code", "energy_above_hull_meV_per_atom": 58, "magnetic_order": "none"}, "notes_on_the_results": {"notes": ["Within 1.5 eV of the Fermi level the density of states, per eV and atom and averaged over about 0.1 eV, is highest (3.95) at the lower end of that range. Within 1.5 eV of the Fermi level it is lowest (0.33) at +1.15 eV."]}, "run_times": {"this_property": ["Our DFT code, r²SCAN single point with density of states, 2 runs (10 atoms, 256 k-points, 1,575-point k-mesh for the density of states): 23 to 28 s each on 16 vCPUs (AMD EPYC).", "Of these, the runs added for the analysis of the shells (methods run: r²SCAN) used 7.5 vCPU-minutes.", "Of these, the runs added for the analysis of the Fermi level (methods run: r²SCAN) used 6.1 vCPU-minutes.", "A calculation may also rest on runs that weren't added for it."]}}